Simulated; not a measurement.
{"formula": "Ca2TiSnSi2O10", "space_group": "P-1", "property": "point defect", "of": {"defect": "Pr on Ca's site"}, "method": {"name": "HSE06 supercell at one k-point, with the atoms held where r²SCAN left them after a search in PBEsol, and corrected for its size, with the 4f electrons of Pr held in the core, as many as Pr³⁺ has", "program": "VASP 6.6.1, with our DFT code for the band gap and the permittivities, and pydefect 0.10.1 for the correction", "known_error": "This sort of defect wasn't checked systematically, but donors' levels deeper than 0.1 eV were 0.3 eV from measured ones on average, and anion vacancies' 0.5 eV; any level at which the 4f shell of Pr gains or loses an electron is missing, and so is any charge that needs one."}, "notes": ["Charges from +1 to −1 were calculated, in a supercell of 80 atoms whose images lie 10.1 Å apart. There, at one mean-value k-point, away from Γ, VASP relaxed ten defect structures with PBEsol, and then, with r²SCAN, the best at each charge that the defect held. A relaxation stops, often at its first step in the second functional, once it is predicted to gain under 4 meV more in the first or 8 meV in the second, and that gain is counted. One that runs out of steps may have up to 50 meV left. The size correction (after Kumagai and Oba) uses a static permittivity of 11 to 21 by axis.", "Only the nearest neighbours are listed, so longer bonds may be left out.", "In such a compound of Ti, HSE06's gap may be too wide as well as too narrow, and the levels' depths err with it.", "The remaining notes are on the crystal's structure and ground state.", "In a wide-gap oxide of Ti, V, Nb, Ta, Mo or W, the gap in r²SCAN is typically 0 to 15% below the measured edge of absorption, by our tests."], "caution": "Some of these results are doubtful; see the notes after them.", "values": {"host_band_gap_eV": 5.05, "stable_charges": [1, 0], "further_charges_may_be_stable": true, "transition_levels": [{"charges": "+1/0", "above_valence_band_eV": 4.02, "below_conduction_band_eV": 1.03}]}, "structure": {"cell": {"a": 5.462, "b": 5.534, "c": 7.132, "alpha": 104.47, "beta": 103.35, "gamma": 106.02}, "sites": [["Ca", "2i", 0.3334, 0.6666, 0.2245], ["Ti", "1a", 0, 0, 0], ["Sn", "1b", 0, 0, 0.5], ["Si", "2i", 0.3211, 0.6837, 0.7513], ["O", "2i", 0.0799, 0.9243, 0.2405], ["O", "2i", 0.1001, 0.6843, 0.8735], ["O", "2i", 0.2682, 0.3871, 0.5994], ["O", "2i", 0.3222, 0.8879, 0.6206], ["O", "2i", 0.386, 0.2418, 0.0783]], "relaxed_in": "r²SCAN", "starting_structure": "a calculated one from the Materials Project"}, "ground_state": {"method": "r²SCAN", "program": "our DFT code", "energy_above_hull_meV_per_atom": 1, "magnetic_order": "none"}, "notes_on_the_results": {"notes": ["VASP then ran HSE06 on two of the defect's structures and on the perfect cell, with the atoms held. Those are the states that were stable in r²SCAN or might become so, and the hybrid hasn't tested any other charge. The valence-band top is the perfect cell's highest level, moved by r²SCAN's step from its k-point to the true top, and the gap of 5.0 eV is HSE06's by our DFT code. These values leave out spin–orbit coupling, which hardly changes the ground state's gap.", "As the Fermi level rises through the gap, the defect's charge goes from +1 to 0. (+1/0) lies 4.02 eV above the valence-band top and 1.03 eV below the conduction-band bottom. No negative state was found to be stable in the gap (but no starting structure put a second electron into the first one's distortion).", "Counting from the valence-band top, the study from r²SCAN's energies, in the same gap, has (+1/0) at 3.81 eV. That study's energy at a charge of 0 isn't plain r²SCAN's, whose self-interaction tends to spread a carrier. The trapped electron's energy is taken from its orbital, as calculated in the same structure without that carrier.", "At a charge of +1, it has 7 O at 2.31 to 2.77 Å, where Ca had 7 O at 2.25 to 2.81 Å. At a charge of 0, with one unpaired electron and 93% of the atoms' spin on one Ti, it has 8 O at 2.32 to 2.83 Å, where Ca had 8 O at 2.25 to 2.99 Å.", "With self-interaction taken out, the study in r²SCAN traps an electron 1.23 eV from the conduction-band bottom, at a charge of 0. Methods can differ by half an eV or more on such a carrier, even on one structure.", "The 4f electrons of Pr are held in the core, so any band edge, level or trapping that they would bring is left out. At a charge of −1 the extra electrons spread widely from each of the search's usual starting structures that settled in PBEsol, whose conduction band lies too low. A DX centre isn't ruled out."]}, "run_times": {"this_property": ["Our DFT code, r²SCAN single point (16 atoms, 60 k-points): 14 s on 4 vCPUs (Intel Xeon).", "Our DFT code, HSE06 single point with band energies (16 atoms, 36 k-points, bands at 6 k-points): 74 s on 16 vCPUs (AMD EPYC).", "Our DFT code, r²SCAN single point with band energies (16 atoms, 120 k-points, bands at 4 k-points): 10 s on 16 vCPUs (AMD EPYC).", "Our DFT code, r²SCAN DFPT Γ-point phonons, permittivity and Born charges with their ground state (16 atoms, 60 k-points, further k-points of its own for the field's response): 32 s on 16 vCPUs (AMD EPYC).", "pydefect, finite-size charge corrections, 17 runs: 2 to 3 s each on 4 vCPUs (AMD EPYC), summing to 43 s.", "Its runs, timed or not, include those on the perfect crystal, and the semilocal search for the defect's structures."]}}